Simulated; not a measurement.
{"formula": "TiNi", "space_group": "P-3", "property": "altermagnetism and spin splitting", "method": {"name": "r²SCAN", "program": "dft", "known_error": "Its classing of a given order agreed with a second analysis for all 137 antiferromagnets in our tests, so it is as sure as the calculated order and structure."}, "notes": ["The remaining notes are on the crystal's structure and ground state.", "A real form can lie above another if it is made at high pressure or temperature. DFT can also misrank two forms, as r²SCAN puts rutile above anatase, and hcp Co above bcc."], "caution": "The crystal's structure or ground state is in some doubt; see the notes after the results.", "structure": {"cell": {"a": 7.222, "c": 5.313}, "sites": [["Ti", "1a", 0, 0, 0], ["Ti", "2d", "1/3", "2/3", 0.0513], ["Ti", "6g", 0.0145, 0.3464, 0.3489], ["Ni", "1b", 0, 0, 0.5], ["Ni", "2d", "1/3", "2/3", 0.5994], ["Ni", "6g", 0.0299, 0.3399, 0.8638]], "relaxed_in": "r²SCAN", "starting_structure": "a measured one from the Crystallography Open Database"}, "values": {"is_altermagnet": false, "largest_spin_moment_within_a_sphere_μB": 0.34}, "ground_state": {"method": "r²SCAN", "program": "dft", "energy_above_hull_meV_per_atom": 34, "magnetic_order": "antiferromagnetic", "kind_of_order_is_decided_in_this_method": false}, "notes_on_the_results": {"notes": ["In the calculated order, spins are parallel out to 2.93 Å, and opposed in all of the Ti2–Ti3 pairs at 3.26 Å and in none of the Ti3–Ti3 pairs at 4.00 Å. An element's sites are numbered as they come in the structure. The real crystal's pattern can be another.", "It isn't an altermagnet, since a translation takes one spin's atoms to the other's, which makes the two spins' bands the same at every k-point. None of the orders that were searched is one.", "The remaining notes are on the crystal's structure and ground state.", "The crystal lies 34 meV per atom above another structure of this formula, one from the Materials Project in space group P2_1/m.", "The magnetic order is undecided, since the lowest states are too close to rank with confidence. DFT often gives a metal weak moments that the real one lacks, so this one's may not be real."]}}